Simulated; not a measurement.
{"formula": "AuIn5Se8", "space_group": "P-42m", "property": "Mössbauer parameters", "of": {"nucleus": "197Au"}, "method": {"name": "r²SCAN+rVV10", "program": "dft", "known_error": "Those of linear gold(I) were 11 to 38% too small, and those of square-planar gold(III) up to 1.9 mm/s off, most of all where the measured one is near zero."}, "notes": ["Spin–orbit coupling is left out, which can move the gradients at and beside Au and In. In our tests it moved some heavy elements' by next to nothing, and Bi's in Bi₂Se₃ by over half.", "The line was fitted to shifts from −1.47 to +2.45 mm/s, so one outside that range may be further off."], "caution": "The crystal's structure or ground state is in some doubt; see the notes after the results.", "values": {"sites": {"Au": {"isomer_shift_mm_per_s": null, "quadrupole_splitting_mm_per_s": 0.06, "Vzz_1e21_V_per_m2": 0.55, "asymmetry": 0, "Vzz_axis": "along c"}}}, "structure": {"cell": {"a": 5.794, "c": 11.662}, "sites": [["Au", "1a", 0, 0, 0], ["In", "1b", 0.5, 0.5, 0.5], ["In", "4m", 0, 0.5, 0.2433], ["Se", "4n", 0.2245, 0.2245, 0.3875], ["Se", "4n", 0.2757, 0.2757, 0.8876]], "relaxed_in": "r²SCAN+rVV10", "starting_structure": "a calculated one, made by putting other elements into a structure from the Materials Project or the Crystallography Open Database and relaxing it with the learned potential PET-OMat"}, "ground_state": {"method": "r²SCAN+rVV10", "program": "dft", "energy_above_hull_meV_per_atom": 26, "magnetic_order": "none"}, "notes_on_the_results": {"notes": ["The parameters are for atoms at rest. Velocities are for the γ ray of 77.3 keV. The splitting has the sign of eQVzz, for the ground level's tabulated quadrupole moment Q of +547 mb (Stone, IAEA, INDC(NDS)-0833, 2021).", "At Au the isomer shift comes out as −2.15 mm/s.", "By Löwdin's projections in the DFT code, Au's d orbitals hold 9.79 electrons, and dxy + dx²−y² − (dxz + dyz)/2 − dz² is −0.04, with z along the axis of Vzz. These counts move charge from anions to cations, so they compare only between sites with like neighbours, and to about 0.03 electron. A positive imbalance makes Vzz more positive, but uneven p orbitals, which aren't counted, often outweigh it.", "The isomer shift is against a source in Pt, from the density at the nucleus by a straight line that is fitted to the measured shifts of 12 sites. It misses those by nearly a fifth of their range, so the shift isn't given as a value.", "The remaining notes are on the crystal's structure and ground state.", "In r²SCAN+rVV10, a gap as narrow as this crystal's is often half the real one, or less."]}, "run_times": {"this_property": ["r²SCAN+rVV10 single point with electric field gradients (14 atoms, 100 k-points): 18 s on 4 vCPUs (Intel Xeon).", "r²SCAN+rVV10 single point (14 atoms, 100 k-points): 41 s on 4 vCPUs (AMD EPYC).", "Together these used 3.9 vCPU-minutes."]}}